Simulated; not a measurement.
{"series": "Be in the voids of amorphous Ta–N", "what_changes": "the share of N", "about": "These values are gathered from the members' own records, and the series may have further members that aren't given here. A pair of members is compared in the methods that have both. The methods disagree on it if two put it in opposite orders, each by more than any stated margin, and it's otherwise too close to tell if one is within that margin. Signs are counted likewise. A percentage is null where the mean size is within the margin. Agreement between methods doesn't show that they're right.", "quantities": [{"quantity": "the mean solution energy of an extra atom that was put into a void, against its element, in eV", "methods_and_checks": ["Plane-wave PAW DFT, on paths that a learned potential proposed, in cells of 100 to 120 atoms that learned potentials quenched. The other methods are single points on them, and PBEsol's and RPBE's are scaled to their own volumes. This missed its check. It rests on three loose measurements of Cu's activation energy, with a mark of 25% on average. The last probably includes the energy of solution, and our mean top over the element is 58% under it. We found no value that we could use for amorphous Ta–N, Ta–Si–N, Ti–Si–N, W–N or a carbide. In 32 scored cases in metallic glasses the same barrier was on average 53% off, and too low in all. So these single hops' barriers and rates shouldn't be taken for those of long-range diffusion. No solution energy was checked. Sites differ, so in nitrides and carbides a case's mean solution energy has a standard error of about 0.24 eV (34% of its typical size), and its mean barrier one of 0.23 eV (18%). In other hosts those are 0.16 eV (26%) and 0.18 eV (16%)."], "members": [{"member": "amorphous Ta₄N", "PBEsol": -0.77, "RPBE": -0.69}, {"member": "amorphous Ta₂N", "note": "Its record has doubts on 1 of 6 places.", "r²SCAN": -0.22, "PBEsol": -0.32, "RPBE": -0.18}, {"member": "amorphous TaN", "r²SCAN": -0.37, "PBEsol": -0.63, "RPBE": -0.26}, {"member": "amorphous Ta₄N₅", "note": "Its record has doubts on 2 of 6 places.", "r²SCAN": -0.32, "PBEsol": -0.6, "RPBE": -0.24}]}, {"quantity": "the mean barrier of the lowest single hop that was found from where it came to rest, in eV", "methods_and_checks": ["Plane-wave PAW DFT, on paths that a learned potential proposed, in cells of 100 to 120 atoms that learned potentials quenched. The other methods are single points on them, and PBEsol's and RPBE's are scaled to their own volumes. This missed its check. It rests on three loose measurements of Cu's activation energy, with a mark of 25% on average. The last probably includes the energy of solution, and our mean top over the element is 58% under it. We found no value that we could use for amorphous Ta–N, Ta–Si–N, Ti–Si–N, W–N or a carbide. In 32 scored cases in metallic glasses the same barrier was on average 53% off, and too low in all. So these single hops' barriers and rates shouldn't be taken for those of long-range diffusion. No solution energy was checked. Sites differ, so in nitrides and carbides a case's mean solution energy has a standard error of about 0.24 eV (34% of its typical size), and its mean barrier one of 0.23 eV (18%). In other hosts those are 0.16 eV (26%) and 0.18 eV (16%)."], "members": [{"member": "amorphous Ta₄N", "r²SCAN": 1.98, "PBEsol": 1.89, "RPBE": 1.8}, {"member": "amorphous Ta₂N", "note": "Its record has doubts on 1 of 6 places.", "r²SCAN": 1.1, "PBEsol": 1.07, "RPBE": 0.97}, {"member": "amorphous TaN", "r²SCAN": 1.26, "PBEsol": 1.24, "RPBE": 1.23}, {"member": "amorphous Ta₄N₅", "note": "Its record has doubts on 2 of 6 places.", "r²SCAN": 1.06, "PBEsol": 1.05, "RPBE": 1.03}], "agreement": {"margin": 0.05, "all methods": {"on_each_member's_sign": {"agree": 4, "disagree": 0}, "on_each_pair's_order": {"agree": 5, "disagree": 0, "too_close_to_tell": 1}}, "PBEsol against r²SCAN": {"on_each_member's_sign": {"agree": 4, "disagree": 0}, "on_each_pair's_order": {"agree": 5, "disagree": 0, "too_close_to_tell": 1}, "mean_difference": -0.0375, "mean_absolute_difference_as_percent_of_the_mean_size": 2.8, "mean_absolute_difference_in_changes_between_members_as_percent_of_their_mean_size": 8.6}, "RPBE against r²SCAN": {"on_each_member's_sign": {"agree": 4, "disagree": 0}, "on_each_pair's_order": {"agree": 5, "disagree": 0, "too_close_to_tell": 1}, "mean_difference": -0.0925, "mean_absolute_difference_as_percent_of_the_mean_size": 6.9, "mean_absolute_difference_in_changes_between_members_as_percent_of_their_mean_size": 18.8}}}, {"quantity": "the mean energy at that hop's top, against the guest's element, in eV", "methods_and_checks": ["Plane-wave PAW DFT, on paths that a learned potential proposed, in cells of 100 to 120 atoms that learned potentials quenched. The other methods are single points on them, and PBEsol's and RPBE's are scaled to their own volumes. This missed its check. It rests on three loose measurements of Cu's activation energy, with a mark of 25% on average. The last probably includes the energy of solution, and our mean top over the element is 58% under it. We found no value that we could use for amorphous Ta–N, Ta–Si–N, Ti–Si–N, W–N or a carbide. In 32 scored cases in metallic glasses the same barrier was on average 53% off, and too low in all. So these single hops' barriers and rates shouldn't be taken for those of long-range diffusion. No solution energy was checked. Sites differ, so in nitrides and carbides a case's mean solution energy has a standard error of about 0.24 eV (34% of its typical size), and its mean barrier one of 0.23 eV (18%). In other hosts those are 0.16 eV (26%) and 0.18 eV (16%)."], "members": [{"member": "amorphous Ta₄N", "r²SCAN": 1.22, "PBEsol": 1.12, "RPBE": 1.12}, {"member": "amorphous Ta₂N", "note": "Its record has doubts on 1 of 6 places.", "r²SCAN": 0.88, "PBEsol": 0.75, "RPBE": 0.79}, {"member": "amorphous TaN", "r²SCAN": 0.88, "PBEsol": 0.61, "RPBE": 0.98}, {"member": "amorphous Ta₄N₅", "note": "Its record has doubts on 2 of 6 places.", "r²SCAN": 0.73, "PBEsol": 0.44, "RPBE": 0.79}], "agreement": {"margin": 0.05, "all methods": {"on_each_member's_sign": {"agree": 4, "disagree": 0}, "on_each_pair's_order": {"agree": 4, "disagree": 1, "too_close_to_tell": 1}}, "PBEsol against r²SCAN": {"on_each_member's_sign": {"agree": 4, "disagree": 0}, "on_each_pair's_order": {"agree": 5, "disagree": 0, "too_close_to_tell": 1}, "mean_difference": -0.197, "mean_absolute_difference_as_percent_of_the_mean_size": 21.3, "mean_absolute_difference_in_changes_between_members_as_percent_of_their_mean_size": 48.3}, "RPBE against r²SCAN": {"on_each_member's_sign": {"agree": 4, "disagree": 0}, "on_each_pair's_order": {"agree": 4, "disagree": 0, "too_close_to_tell": 2}, "mean_difference": -0.0075, "mean_absolute_difference_as_percent_of_the_mean_size": 9.4, "mean_absolute_difference_in_changes_between_members_as_percent_of_their_mean_size": 51.0}}}]}